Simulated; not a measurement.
{"formula": "CaSc3Zn4", "space_group": "P4/mmm", "property": "electric field gradients and quadrupole couplings", "method": {"name": "r²SCAN", "program": "dft", "known_error": "In our tests on 74 crystals, 83 quadrupole couplings of various elements lay typically 10% from the measured ones, and within 25% four times in five, though small ones can be far off."}, "notes": ["The gradients are for atoms at rest. Vzz is the tensor's principal value of largest size. A coupling is the size of eQVzz/h, for the isotope's tabulated quadrupole moment Q (Stone, IAEA, INDC(NDS)-0833, 2021). A site's number counts its element's sites in the structure's order."], "caution": "Some of these results are doubtful; see the notes after them.", "values": {"sites": {"Ca": {"Vzz_1e21_V_per_m2": -0.32, "asymmetry": 0.0, "isotope": "43Ca", "quadrupole_coupling_size_MHz": 0.319, "highest_NQR_line_MHz": 0.068}, "Sc1": {"Vzz_1e21_V_per_m2": 2.2, "asymmetry": 0.0, "Vzz_axis": "along c", "isotope": "45Sc", "quadrupole_coupling_size_MHz": 11.7, "highest_NQR_line_MHz": 2.51}, "Sc2": {"Vzz_1e21_V_per_m2": -1.46, "asymmetry": 0.0, "Vzz_axis": "along c (towards a neighbouring Sc)", "isotope": "45Sc", "quadrupole_coupling_size_MHz": 7.77, "highest_NQR_line_MHz": 1.66}, "Sc3": {"Vzz_1e21_V_per_m2": 0.92, "asymmetry": 0.0, "Vzz_axis": "along c", "isotope": "45Sc", "quadrupole_coupling_size_MHz": 4.9, "highest_NQR_line_MHz": 1.05}, "Zn": {"Vzz_1e21_V_per_m2": 1.09, "asymmetry": 0.75, "isotope": "67Zn", "quadrupole_coupling_size_MHz": 3.21, "highest_NQR_line_MHz": 0.885}}}, "structure": {"cell": {"a": 4.824, "c": 6.757}, "sites": [["Ca", "1a", 0, 0, 0], ["Sc", "1b", 0, 0, 0.5], ["Sc", "1c", 0.5, 0.5, 0], ["Sc", "1d", 0.5, 0.5, 0.5], ["Zn", "4i", 0, 0.5, 0.2705]], "relaxed_in": "r²SCAN", "starting_structure": "a calculated one from the Alexandria database"}, "ground_state": {"method": "r²SCAN", "program": "dft", "energy_above_hull_meV_per_atom": 40, "magnetic_order": "none"}, "notes_on_the_results": {"notes": ["At Ca and Zn, a coarser mesh of k-points may change the gradient by up to a quarter, or by 0.04 × 10²¹ V/m² where it is small."]}, "run_times": {"this_property": ["r²SCAN single point with electric field gradients (8 atoms, 2,592 k-points): 12 s on 16 vCPUs (AMD EPYC).", "r²SCAN single point with electric field gradients (8 atoms, 1,210 k-points): 25 s on 4 vCPUs (AMD EPYC).", "Together these used 4.9 vCPU-minutes."]}}